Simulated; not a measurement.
{"formula": "Ce(SO4)(OH)", "space_group": "P2_1/c", "property": "relaxed structure and formation energy", "method": {"name": "r²SCAN+U (U = 1 eV on Ce)", "program": "dft", "known_error": "On oxides and halides of Ce and uranium in our tests, it missed measured formation enthalpies by 0.04 eV per atom on average."}, "notes": ["The hull is built from a list of measured and predicted phases of these elements, in the same method. Most of those were relaxed by a learned potential and then loosely by DFT, which in a few left the potential's cell as it was.", "The energies of the metals with a U, and of O₂, F₂ and Cl₂, each have a shift that is fitted to measured formation enthalpies.", "A label such as O1 counts that element's sites, in the structure's order.", "The formation energy is relative to Ce's fitted energy, H₂ molecules, orthorhombic S₈ and O₂'s fitted energy.", "Our list of phases has no other structure of this formula, so none was compared.", "The electrons with a U may settle in several states, and this is the lowest that a search found in this cell. The moment on Ce is the spin alone, without the orbital moment, which opposes the spin and is usually larger.", "In our tests on UO₂, CeO₂ and CeF₃, the gap in r²SCAN+U was about 1 to 3 eV too narrow (against the measured gaps in Chen and Kaltsoyannis, J. Phys. Chem. C 126, 11426, 2022; Lukens et al., Chemical Science, 2023; and Itoh et al., Journal of Luminescence, 2009).", "r²SCAN+U can choose the wrong magnetic order, or give one to a crystal that really has none."], "caution": "Some of these results are doubtful; see the notes after them.", "values": {"formation_energy_eV_per_atom": -2.376, "energy_above_hull_meV_per_atom": 0, "band_gap_eV": 1.97, "gap_is_direct": true, "least_direct_gap_eV": 1.97, "density_g_per_cm3": 4.44, "volume_Å3_per_atom": 11.82, "magnetic_order": "ferromagnetic", "kind_of_order_is_decided_in_this_method": false, "net_moment_μB_per_formula_unit": 1.0, "dimensions_of_bonding": 3, "is_polar": false, "nearest_neighbours_Å": {"H–O": 0.97, "S–O": 1.46, "Ce–O": 2.41}, "neighbours": {"Ce": "9 O at 2.41 to 2.76 Å [1 more O at 3.48 Å]", "H": "1 O at 0.97 Å, facing 1 O at 2.34 Å (O–H···O 155°)", "S": "4 O at 1.46 to 1.50 Å", "O1 and O5": "1 S at 1.48 to 1.50 Å and 2 Ce at 2.58 to 2.76 Å", "O2 and O4": "1 S at 1.46 to 1.47 Å and 1 Ce at 2.41 to 2.53 Å", "O3": "1 H at 0.97 Å and 3 Ce (1 at 2.45, 1 at 2.49 and 1 at 2.58 Å)"}, "shortest_distances_of_other_pairs_Å": {"Ce–Ce": 3.72}, "lowest_mixture_of_other_formulas": [{"formula": "Ce2(SO4)3·4H2O", "space_group": "P2_1/c", "share_of_atoms": 0.453, "formation_energy_eV_per_atom": -1.889}, {"formula": "Ce2O2(SO4)", "space_group": "C2/c", "share_of_atoms": 0.281, "formation_energy_eV_per_atom": -3.036, "structure_is_by_analogy": true}, {"formula": "Ce2(SO4)3", "space_group": "C2/c", "share_of_atoms": 0.266, "formation_energy_eV_per_atom": -2.426, "structure_is_by_analogy": true}], "energy_above_that_mixture_meV_per_atom": -22}, "measured": ["Measured at an unlisted temperature: a = 4.508 Å, b = 12.556 Å, c = 7.135 Å and β = 111.09° (Yang et al., Acta Crystallographica E, 2005; COD 2205207). The relaxed volume is 0.4% larger. In the measured cell, the relaxed fractional coordinates put every atom but H within 0.05 Å of its measured place, and every H within 0.24 Å. A measured place of H is often rough, above all where it was found with X-rays, which hardly see H and put it too near the atom that it is bonded to.", "Measured: volume 11.77 Å³/atom (293 K, diffraction)."], "structure": {"cell": {"a": 4.541, "b": 12.606, "c": 7.099, "beta": 111.41}, "sites": [["Ce", "4e", 0.1612, 0.0672, 0.3045], ["H", "4e", 0.2063, 0.6544, 0.9681], ["S", "4e", 0.4024, 0.144, 0.885], ["O", "4e", 0.1993, 0.0684, 0.9478], ["O", "4e", 0.2249, 0.2429, 0.8147], ["O", "4e", 0.2328, 0.5866, 0.0373], ["O", "4e", 0.3072, 0.6652, 0.4422], ["O", "4e", 0.4691, 0.0949, 0.7157]], "relaxed_in": "r²SCAN+U (U = 1 eV on Ce)", "before_relaxation": {"source": "a measured one from the Crystallography Open Database", "space_group": "P2_1/c", "cell": {"a": 4.508, "b": 12.556, "c": 7.135, "beta": 111.09}, "sites": [["Ce", "4e", 0.1586, 0.0657, 0.3011], ["H", "4e", 0.21, 0.641, 0.991], ["S", "4e", 0.4004, 0.145, 0.8878], ["O", "4e", 0.193, 0.0705, 0.9492], ["O", "4e", 0.2254, 0.2437, 0.8169], ["O", "4e", 0.2375, 0.5856, 0.0379], ["O", "4e", 0.3109, 0.6657, 0.4404], ["O", "4e", 0.4686, 0.0943, 0.7215]]}}, "notes_on_the_results": {"notes": ["DFT reaches this structure both by itself and after a learned potential has taken the relaxation's first steps. No distortion of lower symmetry was looked for, except any that an order of spins or orbitals brings, so the crystal may be unstable against one.", "The lowest orders that were compared lie within 1 meV per magnetic atom of each other, so in this method the crystal would order only below about 10 K, if at all, unless other pairs of spins couple more strongly.", "Through its 9 O, Ce shares a face with 1 Ce, edges with 2 Ce, and corners with 2 Ce and 6 S. Through its 4 O, S shares corners with 6 Ce.", "The relaxed crystal is itself among the listed phases, one from the Materials Project, and the Materials Project or the COD lists a sample in its space group.", "The magnetic order is undecided, since the lowest states are too close to rank with confidence.", "Occupations of the f shells' natural orbitals, out of 1 for each spin, with U = 1 eV on Ce: Ce, majority 1.00, 0.02 × 2, 0.01 × 4 and minority 0.02 × 2, 0.01 × 4, 0.00.", "The band gap is direct, at Γ. Both edges of the gap belong to the majority spin. The valence bands are as high at a point near k = (0.29, 0, −0.44), to within 0.01 eV. Here k is in the reciprocal axes of the conventional cell."]}, "run_times": {"relaxation_and_ground_state": ["The learned potential PET-MAD, first guess at the structure, which DFT may not use (32 atoms): 20 s on 4 vCPUs (AMD EPYC).", "r²SCAN+U single point, 24 runs (spin-polarised): from 25 s (32 atoms, 24 k-points, light settings) to 5.0 min (32 atoms, 96 k-points) on 16 vCPUs (AMD EPYC), summing to 34 min.", "r²SCAN+U single point, 3 runs (32 atoms, light settings): from 32 s (24 k-points) to 53 s (12 k-points, spin-polarised) on 4 vCPUs (AMD EPYC), summing to 2.3 min.", "r²SCAN+U search for the lowest filling of the orbitals, 3 runs (32 atoms, 8 k-points, spin-polarised, light settings): 56 s to 7.4 min each on 4 vCPUs (AMD EPYC), summing to 14 min.", "r²SCAN+U relaxation, 2 runs (32 atoms, 24 k-points, spin-polarised): 3.3 min (8 steps) and 4.6 min (11 steps) on 16 vCPUs (AMD EPYC).", "r²SCAN+U single point with band energies, 2 runs (32 atoms, 96 k-points, spin-polarised): 2.9 min (bands at 15 k-points) and 3.1 min (bands at 80 k-points) on 16 vCPUs (AMD EPYC).", "Together these used 14 vCPU-hours."]}}